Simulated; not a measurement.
{"material": "amorphous SiO₂/largely crystalline HfO₂ with an oxide layer of 50% V and 50% Y, at 3.6×10¹⁴ cations/cm²", "family": "thinner and thicker dipole layers between amorphous silica and largely crystalline hafnia", "design": {"dopant": "V", "codopant": "Y", "share": 50, "cations": 4}, "added_cations_1e14_per_cm2": {"V": 1.81, "Y": 1.81}, "method": "Learned potentials made this structure. NEP89 quenched the two films, and PET-MAD relaxed them, and then, with every mass set to 25 u, melted the middle of the stack at 5000 K, held it at 3200 K for 4.5 ps, cooled it to 1400 K in 9 ps and then to 100 K, and relaxed it. r²SCAN at 500 eV (PAW, Γ point, dipole correction) then relaxed it for up to 12 steps, towards 0.12 eV/Å. Atoms tagged 0 stayed where the potentials put them, and those tagged 2 moved as one body. The undoped stacks' and crystalline oxides' values were calculated beforehand in the DFT code, with the same PAW files. A threshold shift is the vacuum step of a blank, which is the same stack with a layer of HfO₂, less this stack's. The blank's layer has as many cations as this one. What HSE06 adds to the blank is taken from a blank with eight. No cell was tested for whether bonds still join the silica to the hafnia.", "check_against_measurements": "At this dose the method failed its check. With La, Al and Y, mean shifts from the blank were 0.165 V off, where predicting no shift gives 0.166, though the three came out in the measured order. From the stack with no layer, which wasn't the check's zero, they were 0.05 V off. The measured values were interpolated or scaled from other doses, and the other elements and quantities are unchecked at this one. No measured shift was compared for V. Measured with Y alone, in other stacks: −0.14 V for 0.1 nm of its oxide, and −0.22 V for 0.7 nm (Zheng et al., IEEE Transactions on Electron Devices, 2022).", "limits": "There is no silicon channel, gate metal or fixed charge, and the layer was put at the interface by hand. The potentials have no explicit long-range electrostatics. PET-MAD's energies favour large dipoles more than r²SCAN's do, so it probably exaggerates differences between layers. The slab's free faces can set its gap. The melt's height is fixed by an assumed volume for each oxide, which the added thickness mostly repeats.", "note": "This is one small glass. Its step scatters from glass to glass by 0.6 to 1.2 V, depending on the layer, so only the mean of many is a prediction. A state's shares are as the DFT code divides it among the atoms, and another division would give other shares.", "zero_of_the_shifts": "The blank only adds HfO₂ to HfO₂, which should shift nothing, yet its vacuum step lies 0.21 ± 0.05 V from that of the stack with no layer, for an unknown cause. So the zero of these shifts is unsure by about that much, and those from the blank were mostly more negative than the measured ones. This layer's mean shift is negative from the blank and positive from the stack with no layer, so the calculation doesn't show which way it moves a threshold.", "threshold_shift_of_all_cells_V": {"mean": -0.202, "standard_error": 0.075, "cells": 128, "mean_from_the_stack_with_no_layer": 0.011}, "r2SCAN": {"vacuum_step_hafnia_less_silica_eV": -0.596, "slab_gap_eV": 2.25, "highest_filled_state_shares": {"O": 0.95, "Si": 0.0, "Hf": 0.05, "V": 0.0, "Y": 0.0}, "lowest_empty_state_shares": {"O": 0.28, "Si": 0.0, "Hf": 0.03, "V": 0.69, "Y": 0.0}, "threshold_shift_V": -0.675, "largest_force_left_eV_per_angstrom": 0.084, "dopants": {"V": {"effective_coordination_number": 3.74, "oxygen_bond_angstrom": 1.702, "share_of_its_oxygens_on_Si": 0.12, "share_of_its_oxygens_on_Hf": 0.62}, "Y": {"effective_coordination_number": 5.49, "oxygen_bond_angstrom": 2.285, "share_of_its_oxygens_on_Si": 0.4, "share_of_its_oxygens_on_Hf": 0.6}}, "Si_O_Si_bridges": 44, "oxygens_on_one_Si": 8, "O_O_bonds": 0}, "structure_from_the_learned_potentials": {"cell_angstrom": [10.5, 10.5, 28.0], "elements": "O Si O O O Si Si Si Si O O Si O O O O Si O O O O O O Si O Si O O O O O Si O O O O Si O O Si O O Si O Si Si O O O Si Si Si Si O Si Si O Si O O O Si Si O O O O O O O O O O Hf O O O Hf Hf Hf O O O Hf O O O O Hf Hf Hf Hf O Hf Hf O O O O O Hf Hf O O O Hf Hf Hf O O O O O O O Hf O O O O O O O Hf O O Hf Hf Hf O O Hf O O O O Hf O O O O O O Hf O O O V O Y V O O Y O O", "tags": "100111011111110000011000110101110111101010111000010100011101000001110001222211122121211111112122112221212221222211121112211212122111221122112212111111111111", "positions_angstrom": [[4.667, 9.452, 11.877], [4.524, 10.298, 5.759], [1.972, 4.996, 6.305], [3.238, 10.305, 9.843], [2.144, 3.08, 10.215], [1.693, 2.084, 11.41], [3.104, 3.962, 6.875], [7.838, 6.802, 11.176], [5.989, 9.451, 10.908], [0.846, 8.192, 10.359], [6.395, 5.139, 14.764], [0.672, 8.607, 11.935], [0.541, 1.177, 10.722], [7.402, 2.872, 10.109], [4.598, 0.019, 7.397], [3.506, 0.895, 5.096], [0.924, 6.164, 6.77], [7.426, 4.479, 6.152], [9.435, 8.549, 8.469], [2.142, 9.518, 19.18], [6.437, 0.526, 11.088], [1.912, 10.171, 6.701], [0.801, 6.593, 8.339], [9.848, 1.529, 6.103], [7.95, 6.497, 12.75], [5.153, 4.018, 12.043], [3.828, 8.836, 5.535], [8.648, 1.522, 11.966], [4.62, 3.964, 6.208], [0.981, 2.813, 12.655], [2.776, 5.472, 10.961], [10.329, 7.49, 9.334], [3.237, 8.404, 8.054], [2.974, 1.214, 11.931], [3.78, 3.883, 12.988], [5.046, 5.681, 12.251], [3.246, 10.17, 11.479], [7.57, 10.186, 7.352], [6.373, 2.969, 12.456], [2.565, 8.672, 6.579], [9.938, 9.694, 11.978], [9.697, 3.078, 6.51], [7.197, 1.915, 11.367], [7.074, 8.274, 11.147], [3.379, 5.507, 12.476], [2.15, 1.126, 5.979], [9.974, 0.565, 7.416], [9.91, 5.659, 6.386], [6.497, 2.114, 6.739], [3.223, 4.237, 9.931], [7.138, 0.727, 6.169], [9.631, 0.509, 11.114], [8.919, 4.444, 6.858], [8.658, 4.427, 8.476], [4.135, 9.626, 8.682], [7.323, 4.317, 9.383], [5.51, 9.164, 9.389], [8.753, 2.991, 17.99], [6.092, 4.233, 8.354], [2.112, 9.307, 12.202], [2.488, 2.455, 6.875], [8.942, 10.105, 8.234], [6.124, 3.7, 6.811], [1.508, 7.546, 6.096], [8.492, 1.073, 5.324], [7.083, 5.519, 10.445], [8.813, 0.204, 9.738], [9.223, 6.795, 10.318], [3.309, 4.565, 8.34], [6.03, 0.002, 5.223], [0.724, 1.404, 5.246], [4.673, 3.704, 10.525], [3.664, 2.708, 21.086], [5.415, 3.825, 21.368], [0.168, 5.235, 20.886], [5.408, 5.196, 22.836], [8.099, 9.061, 14.279], [7.113, 5.367, 18.73], [5.026, 2.742, 17.592], [7.167, 1.242, 22.477], [7.165, 10.485, 20.895], [5.419, 6.558, 18.982], [1.914, 10.446, 22.849], [0.735, 6.798, 14.86], [7.162, 7.959, 21.078], [1.097, 5.673, 16.598], [0.246, 7.997, 17.723], [0.018, 4.919, 14.065], [7.428, 6.821, 14.619], [3.63, 5.485, 18.735], [1.637, 9.347, 17.159], [8.83, 7.889, 17.514], [3.653, 5.236, 20.886], [5.292, 7.886, 17.365], [8.918, 3.824, 21.37], [8.911, 5.198, 22.837], [3.782, 9.329, 17.148], [6.64, 0.785, 14.784], [8.92, 10.446, 22.847], [5.415, 10.446, 22.85], [5.412, 9.076, 21.377], [3.87, 10.454, 18.848], [3.662, 10.484, 20.893], [1.695, 3.147, 15.353], [0.167, 2.709, 21.088], [3.658, 6.487, 22.471], [1.915, 3.826, 21.374], [7.342, 0.019, 18.829], [0.166, 10.486, 20.889], [0.161, 7.96, 21.081], [5.418, 2.389, 22.897], [1.907, 7.639, 22.901], [8.551, 3.871, 19.325], [5.713, 1.022, 18.228], [5.164, 2.929, 15.654], [3.666, 1.239, 22.477], [7.431, 3.62, 17.159], [7.056, 6.756, 17.062], [4.095, 6.456, 16.815], [1.918, 2.388, 22.904], [5.413, 7.636, 22.899], [10.214, 3.404, 17.473], [8.559, 1.423, 18.214], [7.16, 6.489, 22.466], [7.371, 9.464, 16.956], [7.158, 5.235, 20.882], [1.623, 2.702, 17.336], [8.913, 9.077, 21.373], [0.167, 1.238, 22.477], [1.806, 4.107, 19.099], [1.166, 0.765, 17.03], [0.574, 5.768, 18.489], [7.169, 2.71, 21.083], [8.908, 7.639, 22.898], [5.454, 4.013, 19.123], [2.188, 6.733, 19.006], [1.911, 9.077, 21.374], [3.66, 7.96, 21.087], [9.218, 7.029, 15.545], [5.531, 9.198, 19.175], [1.912, 5.197, 22.848], [8.916, 2.389, 22.904], [8.994, 6.254, 18.645], [0.161, 6.491, 22.471], [9.388, 2.617, 14.691], [8.636, 9.042, 19.186], [0.371, 7.463, 12.979], [6.928, 9.7, 15.199], [3.444, 4.04, 17.226], [4.028, 4.836, 15.28], [0.353, 3.319, 14.232], [5.863, 8.23, 15.184], [3.313, 1.768, 18.191], [7.176, 3.048, 14.862], [2.714, 6.1, 13.789], [1.558, 8.47, 15.4]]}, "structure_after_r2SCAN": {"cell_angstrom": [10.5, 10.5, 28.0], "elements": "O Si O O O Si Si Si Si O O Si O O O O Si O O O O O O Si O Si O O O O O Si O O O O Si O O Si O O Si O Si Si O O O Si Si Si Si O Si Si O Si O O O Si Si O O O O O O O O O O Hf O O O Hf Hf Hf O O O Hf O O O O Hf Hf Hf Hf O Hf Hf O O O O O Hf Hf O O O Hf Hf Hf O O O O O O O Hf O O O O O O O Hf O O Hf Hf Hf O O Hf O O O O Hf O O O O O O Hf O O O V O Y V O O Y O O", "tags": "100111011111110000011000110101110111101010111000010100011101000001110001222211122121211111112122112221212221222211121112211212122111221122112212111111111111", "positions_angstrom": [[4.702, 9.412, 11.857], [4.524, 10.298, 5.759], [1.972, 4.996, 6.305], [3.258, 10.309, 9.844], [2.199, 3.016, 10.164], [1.756, 2.052, 11.387], [3.104, 3.962, 6.875], [7.874, 6.747, 11.146], [6.011, 9.39, 10.878], [0.865, 8.164, 10.348], [6.693, 5.04, 14.706], [0.731, 8.55, 11.933], [0.594, 1.13, 10.745], [7.436, 2.794, 10.045], [4.598, 0.019, 7.397], [3.506, 0.895, 5.096], [0.924, 6.164, 6.77], [7.426, 4.479, 6.152], [9.435, 8.549, 8.469], [2.544, 9.359, 19.077], [6.486, 0.456, 11.047], [1.912, 10.171, 6.701], [0.801, 6.593, 8.339], [9.848, 1.529, 6.103], [8.087, 6.458, 12.7], [5.226, 3.913, 12.0], [3.828, 8.836, 5.535], [8.691, 1.472, 11.957], [4.62, 3.964, 6.208], [1.091, 2.855, 12.607], [2.851, 5.405, 10.964], [10.335, 7.488, 9.325], [3.237, 8.404, 8.054], [3.032, 1.192, 11.932], [3.863, 3.771, 12.945], [5.142, 5.569, 12.25], [3.289, 10.15, 11.48], [7.57, 10.186, 7.352], [6.452, 2.885, 12.399], [2.565, 8.672, 6.579], [9.986, 9.63, 11.977], [9.697, 3.078, 6.51], [7.253, 1.839, 11.312], [7.078, 8.199, 11.112], [3.479, 5.402, 12.465], [2.15, 1.126, 5.979], [9.974, 0.565, 7.416], [9.91, 5.659, 6.386], [6.497, 2.114, 6.739], [3.271, 4.184, 9.917], [7.138, 0.727, 6.169], [9.687, 0.452, 11.123], [8.919, 4.444, 6.858], [8.658, 4.427, 8.476], [4.135, 9.626, 8.682], [7.332, 4.266, 9.376], [5.509, 9.125, 9.364], [9.142, 2.857, 17.867], [6.092, 4.233, 8.354], [2.15, 9.291, 12.186], [2.488, 2.455, 6.875], [8.942, 10.105, 8.234], [6.124, 3.7, 6.811], [1.508, 7.546, 6.096], [8.492, 1.073, 5.324], [7.112, 5.44, 10.463], [8.856, 0.186, 9.745], [9.23, 6.754, 10.258], [3.309, 4.565, 8.34], [6.03, 0.002, 5.223], [0.724, 1.404, 5.246], [4.724, 3.624, 10.483], [4.079, 2.54, 20.983], [5.829, 3.656, 21.264], [0.583, 5.067, 20.782], [5.823, 5.027, 22.733], [8.376, 8.976, 14.172], [7.498, 5.221, 18.645], [5.399, 2.587, 17.488], [7.582, 1.074, 22.374], [7.58, 10.317, 20.792], [5.797, 6.401, 18.918], [2.328, 10.277, 22.746], [1.014, 6.722, 14.834], [7.577, 7.791, 20.975], [1.471, 5.55, 16.526], [0.625, 7.859, 17.615], [0.145, 4.813, 14.166], [7.705, 6.734, 14.606], [4.006, 5.328, 18.662], [2.009, 9.229, 17.073], [9.21, 7.756, 17.456], [4.068, 5.067, 20.782], [5.644, 7.735, 17.303], [9.333, 3.655, 21.267], [9.326, 5.03, 22.734], [4.148, 9.187, 17.054], [6.927, 0.687, 14.72], [9.335, 10.278, 22.744], [5.83, 10.278, 22.747], [5.827, 8.908, 21.274], [4.267, 10.307, 18.754], [4.076, 10.316, 20.79], [2.013, 3.042, 15.272], [0.582, 2.54, 20.985], [4.073, 6.318, 22.368], [2.33, 3.658, 21.271], [7.746, -0.107, 18.734], [0.581, 10.318, 20.786], [0.576, 7.792, 20.978], [5.833, 2.22, 22.793], [2.322, 7.471, 22.797], [8.938, 3.717, 19.214], [6.108, 0.868, 18.104], [5.482, 2.826, 15.55], [4.081, 1.071, 22.374], [7.83, 3.487, 17.031], [7.417, 6.632, 16.996], [4.455, 6.298, 16.755], [2.332, 2.22, 22.801], [5.828, 7.468, 22.796], [10.612, 3.288, 17.387], [8.958, 1.29, 18.103], [7.575, 6.321, 22.363], [7.792, 9.357, 16.861], [7.572, 5.066, 20.778], [2.01, 2.563, 17.262], [9.328, 8.908, 21.27], [0.582, 1.069, 22.374], [2.196, 3.939, 19.014], [1.542, 0.643, 16.951], [0.941, 5.605, 18.423], [7.584, 2.541, 20.98], [9.323, 7.47, 22.794], [5.852, 3.848, 19.012], [2.558, 6.559, 18.95], [2.326, 8.908, 21.271], [4.075, 7.791, 20.984], [9.519, 6.976, 15.483], [5.931, 9.049, 19.069], [2.326, 5.028, 22.744], [9.331, 2.221, 22.8], [9.373, 6.117, 18.573], [0.576, 6.322, 22.367], [9.683, 2.408, 14.705], [9.043, 8.923, 19.099], [0.512, 7.374, 12.959], [7.255, 9.614, 15.145], [3.806, 3.883, 17.157], [4.272, 4.703, 15.223], [0.583, 3.229, 14.259], [6.181, 8.133, 15.164], [3.709, 1.614, 18.098], [7.476, 2.966, 14.755], [2.861, 6.0, 13.789], [1.904, 8.373, 15.304]]}, "run_times": ["melt and quench of 2 cells with the learned potential PET-MAD, 64 runs (156 atoms): 1,928 to 7,287 s each on 4 vCPUs (AMD EPYC, Intel Xeon).", "r²SCAN relaxation, 128 runs (156 atoms): 80 to 894 s each on 16 vCPUs (AMD EPYC, Intel Xeon).", "HSE06 single point, 4 runs (156 atoms): 507 to 569 s each on 16 vCPUs (AMD EPYC)."]}